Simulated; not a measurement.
{"formula": "Ti3AlN", "space_group": "Cmcm", "property": "Bader charges", "method": {"name": "r²SCAN, with Bader's analysis of the density", "program": "our DFT code", "known_error": "In our tests on over 100 crystals, our DFT code's and VASP's mean charges of an element differed by 0.01 e in the median, and by about 0.3 e at most, in perchlorates, where our DFT code's match a calculation with all the electrons."}, "notes": ["Sites are numbered by element in the order of the structure's list, and are given only where an element's atoms differ by 0.05 e or more.", "A Bader charge is not an oxidation state: in a salt it's usually smaller, and in an alloy it also counts how the atoms share the space.", "Our own script averages the atoms' charges, and gives any maximum of the density on a bond between two like atoms of a non-metal or metalloid to those atoms.", "Electrons between the atoms, as in an electride, count as an atom's unless the density has a maximum there."], "values": {"mean_charges_e": {"Ti": 1.13, "Al": -1.44, "N": -1.94}, "charges_of_unlike_sites_e": {"Ti1": 1.01, "Ti2": 1.19}, "mean_basin_volumes_Å3": {"Ti": 11.7, "Al": 22.6, "N": 11.5}}, "structure": {"cell": {"a": 3.057, "b": 10.737, "c": 8.417}, "sites": [["Ti", "4c", 0, 0.036, 0.25], ["Ti", "8f", 0, 0.3749, 0.0353], ["Al", "4c", 0, 0.7482, 0.25], ["N", "4a", 0, 0, 0]], "relaxed_in": "r²SCAN", "starting_structure": "a calculated one from the Alexandria database"}, "ground_state": {"method": "r²SCAN", "program": "our DFT code", "energy_above_hull_meV_per_atom": 0, "magnetic_order": "none"}, "run_times": {"this_property": ["Our DFT code, r²SCAN single point with Bader charges (10 atoms, 648 k-points): 29 s on 4 vCPUs (AMD EPYC)."]}}